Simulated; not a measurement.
{"formula": "TiVN2", "space_group": "P4/mmm", "property": "plasma frequency and Fermi velocity", "method": {"name": "r²SCAN", "program": "The DFT code and BoltzTraP2 26.3.1", "known_error": "In our tests on 28 metals, its plasma frequencies missed the measured ones by 13% in the median and were mostly too high, most of all in the magnets Fe and FeSn, at 1.7 and 2.6 times the measured."}, "notes": ["BoltzTraP2 interpolated the bands from 432 irreducible k-points. The sums over the Fermi surface are at 300 K, without spin–orbit coupling, averaged over magnetic domains. The plasma frequency is Drude's, unscreened. All electrons are taken to have one mean free path λ, which isn't calculated. Correlations that make electrons heavier are left out.", "These are the figures of the magnetic order that is given, and can change much with that order.", "The remaining notes are on the crystal's structure and ground state.", "r²SCAN can give a metal moments that are too large, or that the real one lacks, and can choose the wrong order."], "caution": "The crystal's structure or ground state is in some doubt; see the notes after the results.", "values": {"plasma_frequency_eV": 3.05, "rms_fermi_velocity_1e5_m_per_s": 3.16, "resistivity_times_mean_free_path_1e-16_ohm_m2": 18.5, "lowest_plasma_frequency_eV": 1.41, "highest_plasma_frequency_eV": 3.6, "resistivity_times_mean_free_path_along_best_axis_1e-16_ohm_m2": 13.6, "resistivity_times_mean_free_path_along_worst_axis_1e-16_ohm_m2": 67.0}, "structure": {"cell": {"a": 2.975, "c": 4.195}, "sites": [["Ti", "1a", 0, 0, 0], ["V", "1d", 0.5, 0.5, 0.5], ["N", "1b", 0, 0, 0.5], ["N", "1c", 0.5, 0.5, 0]], "relaxed_in": "r²SCAN", "starting_structure": "an ordered model of a disordered alloy, made by putting other elements into a structure from the Materials Project or the Crystallography Open Database and relaxing it with the learned potential PET-OMat"}, "ground_state": {"method": "r²SCAN", "program": "dft", "energy_above_hull_meV_per_atom": 25, "magnetic_order": "antiferromagnetic"}, "notes_on_the_results": {"notes": ["The plasma frequency is 3.60 eV in the ab plane and 1.41 along c, with a root mean square of 3.05.", "The resistivity times λ is 13.6 × 10⁻¹⁶ Ω m² in the ab plane and 67.0 along c, with a harmonic mean of 18.5.", "The remaining notes are on the crystal's structure and ground state.", "In its magnetic order, a distortion strains the crystal by up to 0.3%, which is averaged out in the structure that is given."]}, "run_times": {"this_property": ["r²SCAN single point with band energies, 3 runs (8 atoms, 1,152 k-points, spin-polarised): from 11 s (bands at 320 k-points) to 14 s (bands at 176 k-points) on 16 vCPUs (AMD EPYC), summing to 38 s.", "BoltzTraP2, band interpolation and Boltzmann transport, 2 runs (8 atoms, 10 bands): 4 s (176 irreducible k-points) and 5 s (432 irreducible k-points) on 4 vCPUs (AMD EPYC).", "Together these used 11 vCPU-minutes."]}}